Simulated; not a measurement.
{"formula": "LaIr2SnP", "space_group": "P4/nmm", "property": "surface energy and work function", "of": {"face": "(0 0 1)", "terminations": ["La, with Ir at 1.34 Å beneath it as cut", "Sn, with 2 Ir at 1.44 Å beneath it as cut"]}, "method": {"name": "r²SCAN on a slab", "program": "dft", "known_error": "In our r²SCAN tests, work functions were 0.2 eV too low on average and up to 0.7 (37 faces of 16 crystals), and five elements' mean surface energies within 21% of measurement; compounds' are untested."}, "notes": ["The surface stress is rough: in our test on one face of a metal, it went from 0.8 to 1.9 N/m with the mesh and the thickness.", "The cut breaks 20.6 La–Ir (3.55 Å), 20.6 La–Sn (3.39 Å) and 5.2 Ir–Sn (2.69 Å) bonds per nm², for the two new faces together.", "The slab's two sides differ, so its energy and stress are their means, and any pair of numbers is in the order of the terminations.", "The slab is bare and stoichiometric. A learned potential (PET-OMat) chose its cut and starting positions, from which r²SCAN relaxed it, with its middle held. A reconstruction may have been missed, and no other thickness was tried.", "The values leave out spin–orbit coupling."], "caution": "Some of these results are doubtful; see the notes after them.", "values": {"mean_surface_energy_J_per_m2": 1.37, "work_function_eV": [2.23, 4.62], "mean_tensile_surface_stress_averaged_over_directions_N_per_m": 0.8, "outer_atoms_move_out_from_slab_middle_A": [{"La": -0.2}, {"Sn": -0.08}]}, "structure": {"origin_choice": 2, "cell": {"a": 4.403, "c": 10.144}, "sites": [["La", "2c", 0.25, 0.25, 0.275], ["Ir", "2a", 0.75, 0.25, 0], ["Ir", "2c", 0.25, 0.25, 0.593], ["Sn", "2c", 0.25, 0.25, 0.8584], ["P", "2b", 0.75, 0.25, 0.5]], "relaxed_in": "r²SCAN", "starting_structure": "a calculated one from the Open Quantum Materials Database", "slab": {"atoms": 20, "thickness_A": 20.3, "surface_cell": {"a": 4.4, "b": 4.4, "gamma": 90.0}}}, "ground_state": {"method": "r²SCAN", "program": "dft", "energy_above_hull_meV_per_atom": 8, "magnetic_order": "none"}, "notes_on_the_results": {"notes": ["The final run, on a finer mesh than the relaxation's, leaves forces of up to 0.12 eV/Å, so the moves are rough.", "Another cut of this face gives 1.44 J/m², as the mean of its two sides."]}, "run_times": {"this_property": ["The learned potential PET-OMat, first guess at the structure, which DFT may not use (10 atoms): 9 s on 4 vCPUs (AMD EPYC).", "The learned potential PET-OMat, screening and relaxations of candidate slabs, 4 runs (at most 112 atoms): from 35 s (1 face) to 3.7 min (13 faces) on 16 vCPUs, summing to 6.1 min.", "r²SCAN relaxation in a fixed cell, 4 runs (cell with vacuum): from 46 s (20 atoms, 81 k-points, 6 steps) to 2.1 min (30 atoms, 36 k-points, 7 steps) on 16 vCPUs, summing to 5.5 min.", "r²SCAN single point, 8 runs: from 10 s (10 atoms, 1,183 k-points) to 54 s (30 atoms, 65 k-points, cell with vacuum) on 16 vCPUs, summing to 4.2 min.", "Together these used 4.2 vCPU-hours.", "These runs were for 4 cuts of its faces together."]}}